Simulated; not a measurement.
{"material": "amorphous InGaZnO₄", "defect": "O vacancy", "method": "These results are calculated by density functional theory, in the hybrid HSE06 unless a key names another functional. The film is modelled by 6 periodic cells, with no surface, which were chosen from 8 for a low energy and a wide gap. First the learned potential PET-MAD-S 1.6 quenched them from the melt at about 60 K/ps, with springs to keep hot anions from pairing. r²SCAN then aged each by keeping whichever of over 100 local disturbances lowered it, and r²SCAN+rVV10 relaxed it to zero stress. Plain r²SCAN then relaxed its atoms once more. Each site is a random O atom of a cell. The film only relaxes about the defect, and isn't melted or annealed with it. The search can move the defect by a bond or more, and to another place at each charge. Our plane-wave PAW DFT code relaxed each charge at fixed volume and spin, first in r²SCAN (500 eV) from distorted starts and from the neighbouring charges' structures, and then in HSE06 (450 eV) from the best of those, at the k-point (¼, ¼, ¼), with Γ too for the band edges. Spin–orbit coupling and zero-point motion are left out. Charged cells have Kumagai and Oba's correction, and vertical levels that of Gake et al., both in our own code, with the film's dielectric constants from perturbation theory in r²SCAN, at Γ in one to three of its cells.", "known_error": "In our tests, mostly on vacancies, H and main-group guests in oxides and nitrides, a site's thermodynamic level in HSE06 moved by 0.05 eV in VASP at the same structures (root mean square), by 0.2 in a cell four times as large, and by 0.2 with 60% more starts, which moved a mean of six sites by 0.1. Most hardly moved, and a few by 1 eV or more. Those starts moved HSE06's vertical levels by 0.4 eV, and formation energies in both HSE06 and r²SCAN by 0.2, apart from two sites in Si₃N₄. Where we compared them, HSE06's gaps of such cells lay from about 1.5 eV under measured ones (SiO₂ and AlN) to about 1 over (Nb₂O₅), so whether a level near an edge is in a real film's gap isn't settled.", "check_against_measurements": "In HSE06, eleven vertical levels in amorphous oxides were 0.9 eV from measured absorption, photoemission and detrapping energies (root mean square), which misses our bar of 0.6, though an absorption also has the attraction that these leave out. The error in a change was 1.2 eV, against 2.1 for predicting none. HSE06's thermodynamic levels in two silicate glasses failed against redox potentials in melts: under 80% of pairs were in order, and changes were worse than predicting none. A melt compensates each charge and these cells don't, and the errors follow the defect's charge, by about 1 eV for each unit.", "definitions": "A level is the Fermi level at which two relaxed charges are equal in energy, whatever barrier lies between them. A vertical level keeps the atoms of its first charge, and has no attraction between electron and hole. Each method's edges are its own highest filled and lowest empty levels of the same cell with nothing added. They can be tail states, and they and the film's own traps can lie on the miscoordinated atoms that a fast quench leaves. U is the level at which a charge gains an electron less that at which it loses one. It is given only at sites where every carrier is on or beside the defect, so its mean needn't be the difference of the mean levels. A carrier counts as spread if under about half of it lies in a sphere of 15 atoms' volume. So small a cell can't hold a shallow, hydrogen-like state. A state with no unpaired electron is spin-restricted. Each method has its own state of each charge, which is the lowest that it found, except that one with a spread carrier has to be 0.7 eV lower to count, and one with a carrier trapped elsewhere 0.5 eV. Charges that weren't tried can be lower, as the film itself can trap further carriers. A bond is any contact within 0.45 Å of the covalent radii's sum that no third atom bridges at over 80°. Formation energies have the Fermi level at the method's own valence edge, and exchange atoms with O₂ molecules. They leave out what the glass itself gained, where undoing the defect shows a gain. That as first relaxed is of the vacancy where it was made, with no search. An atom's spin or share is that in its Voronoi cell.", "charges_tried": ["+2", "+1", "0", "−1", "−2"], "site": "2 of 12", "place_angstrom": [5.78, 6.3, 1.88], "bonds_of_the_O_that_was_there_in_r2scan": "Zn at 1.93, Zn at 2.01, In at 2.19, In at 2.23 Å", "the_host_cells_atoms_by_number_of_bonds_in_r2scan": {"Ga": {"4": 6, "5": 8, "6": 1}, "In": {"5": 10, "6": 5}, "O": {"3": 24, "4": 36}, "Zn": {"4": 9, "5": 6}}, "structure_before_relaxing_made_from_the_r2scan_host": {"lattice_angstrom": [[10.762, 0.066, 0.097], [0.063, 10.805, 0.177], [0.095, 0.18, 10.939]], "positions_angstrom": {"Ga1": [2.59, 1.94, 9.95], "Ga2": [9.46, 5.18, 1.3], "Ga3": [8.39, 5.13, 3.94], "Ga4": [1.26, 4.55, 8.1], "Ga5": [6.29, 9.72, 11.12], "Ga6": [4.01, 0.73, 1.12], "Ga7": [6.74, 2.55, 2.58], "Ga8": [10.68, 6.8, 5.81], "Ga9": [8.2, 8.57, 4.91], "Ga10": [0.87, 7.82, 10.65], "Ga11": [3.27, 10.95, 4.59], "Ga12": [10.82, 9.31, 8.26], "Ga13": [5.03, 8.96, 6.16], "Ga14": [10.84, 10.17, 5.41], "Ga15": [7.65, 3.0, 7.92], "In16": [9.28, 6.02, 9.02], "In17": [0.11, 2.49, 3.29], "In18": [4.53, 4.32, 8.61], "In19": [1.58, 4.73, 0.12], "In20": [3.79, 6.86, 1.08], "In21": [5.02, 1.25, 7.4], "In22": [2.47, 7.81, 7.76], "In23": [6.45, 4.66, 0.59], "In24": [7.12, 6.26, 6.6], "In25": [5.58, 7.35, 9.18], "In26": [9.94, 1.98, 0.24], "In27": [10.5, 1.49, 8.12], "In28": [7.66, 9.73, 8.04], "In29": [9.11, 10.71, 2.88], "In30": [1.54, -0.77, 1.87], "O31": [0.79, 1.58, 9.8], "O32": [6.65, 2.2, 6.33], "O33": [8.01, 4.81, 7.81], "O34": [10.56, 5.55, 7.14], "O35": [3.7, 5.92, 4.23], "O36": [1.93, 3.27, 3.97], "O37": [2.5, 5.78, 7.56], "O38": [8.74, 2.41, 9.47], "O39": [5.19, 3.3, 3.35], "O40": [0.21, 6.23, 1.0], "O41": [3.24, 0.99, 2.78], "O42": [0.17, 4.73, 9.59], "O43": [0.91, 6.65, 4.17], "O44": [9.47, 10.35, 9.03], "O45": [1.7, 10.01, 4.28], "O46": [2.45, 6.85, 10.43], "O47": [6.78, 5.02, 4.88], "O48": [5.98, 2.78, 8.81], "O49": [10.55, 3.63, 1.44], "O50": [3.52, 1.16, 5.84], "O51": [9.92, 0.97, 4.46], "O52": [4.34, 8.73, 8.19], "O53": [4.11, 3.74, 6.53], "O54": [4.89, 8.53, 10.82], "O55": [5.25, 6.01, 7.52], "O56": [10.02, 9.07, 4.0], "O57": [6.51, 7.97, 5.59], "O58": [0.98, 3.03, 7.03], "O59": [4.65, 9.75, 4.46], "O60": [8.87, 6.41, 2.65], "O61": [7.66, 8.47, 0.38], "O62": [3.41, 2.37, 0.53], "O63": [7.3, 1.08, 3.52], "O64": [8.87, 6.82, 5.34], "O65": [8.54, 0.46, 0.73], "O66": [9.07, 2.29, 6.86], "O67": [7.85, 4.05, 2.41], "O68": [2.81, 10.54, 0.41], "O69": [7.53, 7.61, 8.38], "O70": [5.66, 10.69, 1.51], "O71": [9.84, 4.11, 4.41], "O72": [6.04, 10.35, 6.89], "O73": [6.3, 2.59, 0.79], "O74": [10.92, 0.94, 1.97], "O75": [0.5, 8.24, 6.59], "O76": [1.64, 9.1, 9.21], "O77": [10.29, 7.79, 9.43], "O78": [2.63, 3.78, 9.35], "O79": [3.59, 0.92, 8.82], "O80": [8.37, 5.52, 10.86], "O81": [0.57, 10.71, 7.01], "O82": [2.87, 4.91, 1.76], "O83": [3.44, 7.96, 5.93], "O84": [5.09, 5.59, 10.27], "O85": [6.61, 10.75, 9.64], "O86": [8.71, 9.92, 6.14], "O87": [10.83, 8.96, 1.07], "O88": [7.55, 9.1, 3.23], "O89": [2.63, 8.15, 2.28], "Zn90": [9.31, 9.74, 10.92], "Zn91": [3.38, 3.04, 2.48], "Zn92": [2.5, 2.79, 5.85], "Zn93": [7.36, 7.53, 2.01], "Zn94": [2.01, 5.19, 3.55], "Zn95": [7.1, 1.61, 10.35], "Zn96": [2.75, 7.88, 4.16], "Zn97": [6.07, 10.35, 3.41], "Zn98": [5.56, 3.35, 5.28], "Zn99": [5.35, 5.39, 3.52], "Zn100": [10.04, 3.86, 6.28], "Zn101": [10.63, 7.55, 2.73], "Zn102": [8.13, 1.13, 5.47], "Zn103": [3.49, 9.87, 9.66], "Zn104": [3.84, 5.79, 6.11]}}, "gap_in_hse06_ev": 2.61, "gap_in_r2scan_ev": 1.39, "levels": [{"charges": "+2/+1", "above_valence_edge_in_hse06_ev": null, "below_conduction_edge_in_hse06_ev": null, "notes_on_hse06": ["Here there is no value, as a carrier is spread over the cell at charge +1."]}, {"charges": "+1/0", "above_valence_edge_in_hse06_ev": null, "below_conduction_edge_in_hse06_ev": null, "notes_on_hse06": ["Here there is no value, as a carrier is spread over the cell at charge +1 and 0."]}, {"charges": "0/−1", "above_valence_edge_in_hse06_ev": null, "below_conduction_edge_in_hse06_ev": null, "notes_on_hse06": ["Here there is no value, as a carrier is spread over the cell at charge 0 and −1."]}, {"charges": "−1/−2", "above_valence_edge_in_hse06_ev": null, "below_conduction_edge_in_hse06_ev": null, "notes_on_hse06": ["Here there is no value, as a carrier is spread over the cell at charge −1 and −2."]}], "states_in_hse06": [{"charge": "+2", "unpaired_electrons": 0, "lowest_of_the_charges_tried_at_fermi_levels": "throughout the gap", "formation_energy_in_hse06_ev": -3.39, "formation_energy_in_r2scan_ev": -1.29, "correction_included_in_hse06_ev": 0.25, "O_atoms_that_moved_over_1.2_angstrom_and_may_have_moved_the_defect": 2, "unpaired_electrons_tried_in_either_method": [0], "starts": {"HSE06": 1, "r²SCAN": 8}, "largest_force_ev_per_angstrom": 0.025, "relaxed_positions_of_atoms_that_moved_over_0.15_angstrom": {"Ga1": [2.52, 2.19, 10.08], "Ga2": [9.13, 5.12, 1.21], "Ga3": [8.48, 5.36, 4.17], "Ga5": [5.95, 9.56, 10.8], "Ga6": [4.18, 0.86, 1.16], "Ga7": [6.58, 2.56, 2.53], "Ga9": [8.0, 8.55, 4.96], "Ga10": [0.79, 7.76, 10.53], "Ga11": [3.52, 11.17, 4.59], "Ga12": [11.04, 9.19, 8.02], "Ga14": [11.13, 10.2, 5.23], "In16": [9.39, 5.99, 8.82], "In18": [4.4, 4.52, 8.59], "In19": [1.34, 4.71, 0.26], "In20": [3.78, 6.67, 0.96], "In21": [5.06, 1.15, 7.62], "In22": [3.38, 7.59, 8.63], "In23": [6.65, 3.76, -0.16], "In24": [6.93, 6.24, 6.71], "In25": [6.53, 6.91, 9.85], "In27": [10.79, 1.41, 7.97], "In30": [1.33, -0.8, 1.91], "O32": [6.65, 2.1, 6.5], "O35": [3.7, 6.2, 4.28], "O37": [2.59, 5.82, 7.77], "O38": [8.3, 2.63, 9.85], "O39": [5.29, 3.61, 3.37], "O40": [-0.08, 6.28, 0.87], "O41": [4.26, 1.19, 2.99], "O43": [0.52, 6.22, 4.02], "O44": [9.61, 10.27, 8.84], "O45": [1.9, 10.57, 4.12], "O48": [5.88, 3.06, 8.87], "O50": [3.77, 1.32, 5.91], "O52": [4.78, 8.24, 10.22], "O53": [4.18, 4.08, 6.45], "O54": [5.44, 7.26, 13.23], "O55": [5.31, 6.34, 8.08], "O56": [10.51, 9.26, 3.55], "O57": [6.37, 7.82, 5.5], "O59": [4.6, 9.61, 4.39], "O60": [8.39, 6.18, 2.55], "O61": [7.39, 8.31, 0.13], "O62": [3.01, 2.31, 0.83], "O65": [8.62, 0.29, 0.69], "O66": [9.13, 2.24, 7.11], "O67": [7.82, 3.61, 1.63], "O68": [2.88, 10.51, 0.75], "O69": [7.78, 7.56, 8.24], "O70": [5.52, 10.27, 1.37], "O71": [9.52, 3.89, 4.46], "O72": [5.75, 10.04, 7.28], "O73": [5.81, 2.05, 0.86], "O74": [10.82, 1.09, 1.96], "O75": [0.23, 8.46, 6.17], "O76": [1.83, 8.98, 9.04], "O77": [10.45, 7.73, 9.15], "O78": [2.6, 3.91, 9.48], "O79": [3.57, 1.08, 9.04], "O80": [8.17, 5.62, 10.57], "O81": [0.85, 10.69, 6.91], "O83": [3.57, 8.05, 6.63], "O84": [5.25, 5.41, 10.63], "O86": [8.39, 9.97, 6.03], "O87": [10.89, 9.07, 0.72], "O89": [2.37, 7.99, 2.2], "Zn90": [9.3, 9.68, 10.75], "Zn91": [3.48, 3.16, 2.56], "Zn92": [2.65, 2.91, 5.85], "Zn93": [7.22, 7.68, 2.01], "Zn95": [7.17, 1.17, 10.7], "Zn96": [3.77, 8.03, 3.52], "Zn97": [6.06, 10.43, 3.26], "Zn99": [5.43, 5.58, 3.56], "Zn101": [11.07, 7.5, 2.61], "Zn103": [2.7, 10.35, 9.88], "Zn104": [3.56, 6.07, 6.14]}}, {"charge": "+1", "unpaired_electrons": 1, "carriers": "some spread over the cell", "O_atoms_that_moved_over_1.2_angstrom_and_may_have_moved_the_defect": 2, "atoms_with_most_spin": [{"atom": "In28", "spin": 0.02, "from_where_the_vacancy_was_made_angstrom": 6.1, "bonds": "O at 2.10, O at 2.14, O at 2.14, O at 2.15, O at 2.20 Å"}], "unpaired_electrons_tried_in_either_method": [1], "starts": {"HSE06": 3, "r²SCAN": 26}, "largest_force_ev_per_angstrom": 0.014, "relaxed_positions_of_atoms_that_moved_over_0.15_angstrom": {"Ga1": [2.52, 2.18, 10.08], "Ga2": [9.13, 5.12, 1.21], "Ga3": [8.48, 5.35, 4.17], "Ga5": [5.95, 9.56, 10.8], "Ga6": [4.18, 0.85, 1.16], "Ga7": [6.58, 2.56, 2.53], "Ga9": [8.0, 8.55, 4.96], "Ga10": [0.79, 7.76, 10.53], "Ga11": [3.52, 11.16, 4.59], "Ga12": [11.04, 9.19, 8.02], "Ga14": [11.13, 10.19, 5.23], "In16": [9.39, 5.98, 8.82], "In18": [4.4, 4.52, 8.58], "In19": [1.34, 4.7, 0.26], "In20": [3.78, 6.66, 0.95], "In21": [5.07, 1.14, 7.63], "In22": [3.38, 7.58, 8.63], "In23": [6.65, 3.76, -0.17], "In24": [6.93, 6.23, 6.71], "In25": [6.53, 6.91, 9.85], "In27": [10.79, 1.39, 7.97], "In30": [1.34, -0.81, 1.9], "O32": [6.65, 2.09, 6.49], "O33": [8.05, 4.74, 7.68], "O35": [3.69, 6.2, 4.28], "O37": [2.58, 5.82, 7.76], "O38": [8.3, 2.63, 9.85], "O39": [5.29, 3.6, 3.36], "O40": [-0.08, 6.28, 0.87], "O41": [4.25, 1.18, 2.99], "O43": [0.52, 6.22, 4.01], "O44": [9.62, 10.27, 8.84], "O45": [1.9, 10.55, 4.12], "O48": [5.88, 3.06, 8.87], "O50": [3.77, 1.31, 5.92], "O52": [4.78, 8.24, 10.23], "O53": [4.18, 4.08, 6.44], "O54": [5.44, 7.26, 13.24], "O55": [5.3, 6.34, 8.08], "O56": [10.51, 9.25, 3.55], "O57": [6.37, 7.82, 5.49], "O59": [4.6, 9.6, 4.39], "O60": [8.4, 6.19, 2.55], "O61": [7.39, 8.32, 0.13], "O62": [3.01, 2.3, 0.83], "O65": [8.62, 0.28, 0.69], "O66": [9.13, 2.23, 7.1], "O67": [7.82, 3.62, 1.63], "O68": [2.89, 10.49, 0.76], "O69": [7.78, 7.54, 8.24], "O70": [5.53, 10.26, 1.38], "O71": [9.52, 3.89, 4.45], "O72": [5.75, 10.03, 7.28], "O73": [5.81, 2.04, 0.86], "O74": [10.83, 1.07, 1.96], "O75": [0.24, 8.45, 6.17], "O76": [1.83, 8.97, 9.04], "O77": [10.45, 7.72, 9.15], "O78": [2.6, 3.91, 9.47], "O79": [3.56, 1.07, 9.04], "O80": [8.17, 5.62, 10.57], "O81": [0.85, 10.68, 6.9], "O83": [3.56, 8.05, 6.62], "O84": [5.24, 5.41, 10.64], "O86": [8.4, 9.96, 6.04], "O87": [10.89, 9.06, 0.71], "O89": [2.37, 7.98, 2.19], "Zn90": [9.3, 9.67, 10.75], "Zn91": [3.48, 3.15, 2.56], "Zn92": [2.65, 2.9, 5.86], "Zn93": [7.22, 7.67, 2.01], "Zn95": [7.18, 1.17, 10.7], "Zn96": [3.77, 8.03, 3.51], "Zn97": [6.07, 10.42, 3.26], "Zn99": [5.43, 5.58, 3.55], "Zn101": [11.07, 7.49, 2.6], "Zn103": [2.69, 10.34, 9.88], "Zn104": [3.56, 6.07, 6.13]}}, {"charge": "0", "unpaired_electrons": 0, "carriers": "some spread over the cell", "O_atoms_that_moved_over_1.2_angstrom_and_may_have_moved_the_defect": 2, "other_minima": [{"uncorrected_energy_over_this_in_hse06_ev": 1.01, "unpaired_electrons": 0, "carriers": "on or beside the defect"}], "unpaired_electrons_tried_in_either_method": [0, 2], "starts": {"HSE06": 3, "r²SCAN": 33}, "largest_force_ev_per_angstrom": 0.015, "relaxed_positions_of_atoms_that_moved_over_0.15_angstrom": {"Ga1": [2.58, 1.96, 10.12], "Ga2": [9.23, 5.09, 1.18], "Ga3": [8.44, 5.34, 4.09], "Ga5": [6.01, 9.65, 10.69], "Ga6": [4.26, 0.94, 1.2], "Ga12": [11.08, 9.21, 8.17], "Ga13": [5.06, 8.8, 6.03], "Ga15": [7.62, 3.0, 8.11], "In16": [9.43, 6.03, 8.85], "In18": [4.38, 4.47, 8.62], "In19": [1.46, 4.6, 0.24], "In21": [5.02, 1.03, 7.45], "In22": [3.35, 7.51, 8.59], "In23": [6.62, 3.86, -0.02], "In25": [6.5, 6.95, 9.79], "In27": [10.79, 1.4, 7.96], "In29": [8.98, 10.8, 2.95], "O32": [6.59, 2.14, 6.59], "O33": [8.15, 4.75, 7.62], "O34": [10.71, 5.59, 7.06], "O35": [3.63, 6.21, 4.28], "O37": [2.61, 5.73, 7.78], "O38": [8.36, 2.73, 9.97], "O39": [5.22, 3.55, 3.42], "O40": [0.05, 6.16, 0.91], "O41": [3.66, 1.13, 2.92], "O44": [9.63, 10.3, 8.89], "O48": [5.98, 3.23, 9.05], "O51": [10.09, 0.98, 4.64], "O52": [4.71, 8.46, 10.09], "O53": [4.15, 3.98, 6.48], "O54": [5.65, 7.27, 13.19], "O55": [5.33, 6.29, 8.04], "O57": [6.5, 7.85, 5.44], "O59": [4.42, 9.44, 4.41], "O61": [7.4, 8.35, 0.03], "O62": [3.32, 2.5, 0.67], "O63": [7.59, 1.42, 3.62], "O65": [8.65, 0.23, 0.68], "O66": [9.08, 2.22, 7.16], "O67": [7.7, 3.99, 1.87], "O68": [2.78, 10.85, 0.53], "O69": [7.82, 7.54, 8.23], "O70": [5.37, 10.2, 1.31], "O71": [9.65, 4.04, 4.47], "O72": [5.7, 9.9, 7.31], "O73": [5.98, 2.01, 1.02], "O75": [0.12, 8.43, 6.37], "O76": [1.86, 8.94, 9.17], "O80": [8.2, 5.67, 10.6], "O81": [0.9, 10.65, 6.96], "O83": [3.55, 7.94, 6.56], "O84": [5.22, 5.55, 10.71], "O85": [6.67, 10.87, 9.47], "O86": [8.39, 10.03, 6.02], "O89": [2.65, 8.22, 2.09], "Zn90": [9.35, 9.6, 10.74], "Zn93": [7.44, 7.58, 1.85], "Zn95": [7.25, 1.24, 10.68], "Zn96": [2.74, 8.02, 4.05], "Zn97": [5.52, 9.08, 2.9], "Zn99": [5.35, 5.62, 3.56], "Zn100": [9.89, 3.89, 6.39], "Zn102": [8.23, 1.24, 5.53], "Zn103": [3.22, 10.08, 9.84], "Zn104": [3.6, 5.92, 6.13]}}, {"charge": "−1", "unpaired_electrons": 1, "carriers": "some spread over the cell", "O_atoms_that_moved_over_1.2_angstrom_and_may_have_moved_the_defect": 2, "atoms_with_most_spin": [{"atom": "In17", "spin": 0.07, "from_where_the_vacancy_was_made_angstrom": 6.4, "bonds": "O at 2.12, O at 2.15, O at 2.15, O at 2.17, O at 2.33 Å"}], "unpaired_electrons_tried_in_either_method": [1], "starts": {"HSE06": 1, "r²SCAN": 34}, "largest_force_ev_per_angstrom": 0.03, "relaxed_positions_of_atoms_that_moved_over_0.15_angstrom": {"Ga1": [2.58, 1.97, 10.14], "Ga2": [9.23, 5.1, 1.18], "Ga3": [8.44, 5.34, 4.09], "Ga5": [6.01, 9.65, 10.69], "Ga6": [4.28, 0.94, 1.2], "Ga7": [6.68, 2.65, 2.68], "Ga12": [11.07, 9.21, 8.17], "Ga13": [5.06, 8.79, 6.04], "Ga15": [7.62, 2.99, 8.12], "In16": [9.43, 6.03, 8.85], "In18": [4.38, 4.48, 8.66], "In19": [1.45, 4.61, 0.25], "In21": [5.04, 1.03, 7.49], "In22": [3.34, 7.53, 8.58], "In23": [6.63, 3.85, -0.02], "In25": [6.5, 6.96, 9.78], "In27": [10.79, 1.39, 7.98], "In29": [8.99, 10.81, 2.97], "O32": [6.59, 2.13, 6.59], "O33": [8.15, 4.72, 7.61], "O34": [10.71, 5.59, 7.06], "O35": [3.64, 6.21, 4.29], "O37": [2.6, 5.74, 7.78], "O38": [8.35, 2.73, 9.97], "O39": [5.21, 3.54, 3.43], "O40": [0.05, 6.18, 0.91], "O41": [3.65, 1.12, 2.91], "O44": [9.64, 10.31, 8.89], "O48": [5.97, 3.21, 9.05], "O50": [3.66, 1.2, 5.84], "O51": [10.08, 0.96, 4.65], "O52": [4.65, 8.48, 10.13], "O53": [4.16, 3.97, 6.51], "O54": [5.66, 7.27, 13.19], "O55": [5.32, 6.3, 8.01], "O57": [6.5, 7.85, 5.44], "O59": [4.44, 9.46, 4.42], "O61": [7.42, 8.37, 0.04], "O62": [3.37, 2.51, 0.67], "O63": [7.56, 1.41, 3.65], "O65": [8.66, 0.23, 0.7], "O66": [9.08, 2.21, 7.17], "O67": [7.68, 4.02, 1.89], "O68": [2.8, 10.86, 0.54], "O69": [7.85, 7.51, 8.2], "O70": [5.4, 10.21, 1.32], "O71": [9.64, 4.04, 4.49], "O72": [5.69, 9.89, 7.32], "O73": [6.0, 2.01, 1.04], "O75": [0.12, 8.42, 6.38], "O76": [1.85, 8.96, 9.18], "O80": [8.2, 5.67, 10.61], "O81": [0.9, 10.64, 6.97], "O83": [3.52, 7.96, 6.54], "O84": [5.22, 5.53, 10.68], "O85": [6.64, 10.9, 9.47], "O86": [8.37, 10.02, 6.05], "O89": [2.68, 8.23, 2.12], "Zn90": [9.35, 9.6, 10.76], "Zn93": [7.44, 7.59, 1.85], "Zn95": [7.27, 1.23, 10.69], "Zn96": [2.75, 8.02, 4.09], "Zn97": [5.52, 9.08, 2.9], "Zn99": [5.35, 5.61, 3.55], "Zn100": [9.88, 3.88, 6.4], "Zn102": [8.23, 1.22, 5.55], "Zn103": [3.23, 10.09, 9.84], "Zn104": [3.63, 5.91, 6.15]}}, {"charge": "−2", "unpaired_electrons": 0, "carriers": "some spread over the cell", "O_atoms_that_moved_over_1.2_angstrom_and_may_have_moved_the_defect": 1, "shortest_new_or_shortened_unbridged_contacts_between_the_films_cations": ["Ga5–Zn93 at 2.45 Å", "Ga5–Zn90 at 2.78 Å"], "unpaired_electrons_tried_in_either_method": [0], "starts": {"HSE06": 1, "r²SCAN": 34}, "largest_force_ev_per_angstrom": 0.027, "relaxed_positions_of_atoms_that_moved_over_0.15_angstrom": {"Ga5": [6.49, 9.51, 11.26], "O61": [5.81, 6.34, 1.85], "O85": [6.71, 10.59, 9.77], "Zn93": [7.43, 7.68, 1.82]}}]}